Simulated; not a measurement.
{"formula": "MnFe2B4", "space_group": "Immm", "property": "relaxed structure and formation energy", "method": {"name": "r²SCAN", "program": "dft", "known_error": "On magnetic metals in our tests, it missed measured formation enthalpies by 0.08 eV per atom and volumes by 2% on average. Its competing phases and elements may have used one too. Put on one zero, their energies agreed within 0.13 meV per atom in nine of ten, but about one magnetic run in fifty ended in another state."}, "notes": ["A learned potential took the relaxation's first steps, and DFT finished it. No distortion of lower symmetry was looked for, except any that an order of spins or orbitals brings, so the crystal may be unstable against one.", "The hull is built from a list of measured and predicted phases of these elements, in the same method. Most of those were relaxed by a learned potential and then loosely by DFT, which in a few left the potential's cell as it was.", "In our tests the cohesive energies of 22 transition metals missed by 0.4 eV per atom on average, and a compound carries its elements' errors in proportion.", "The states at the Fermi level are averaged over about 0.1 eV.", "A label such as B1 counts that element's sites, in the structure's order.", "Our list of phases has no other structure of this formula, so none was compared.", "r²SCAN puts the magnetic metals Cr, Fe and Co too low in energy beside many of their compounds, so one that has been made can seem unstable, most of all where that element is among its competing phases. In our tests, the formation energies of CoSb, Co₂P, Zr₂Co, HfCo₂, FeGe, FeSi and Cr₃Si lay about 0.1 to 0.2 eV per atom above measured ones, but those of Pt's alloys with Cr or Fe (CrPt₃, FePt, FePt₃ and Fe₃Pt) lay about as far below.", "r²SCAN can give a metal moments that are too large, or that the real one lacks, and can choose the wrong order."], "caution": "Some of these results are doubtful; see the notes after them.", "structure": {"cell": {"a": 2.916, "b": 2.962, "c": 12.841}, "sites": [["Mn", "2a", 0, 0, 0], ["Fe", "4j", 0.5, 0, 0.3146], ["B", "4i", 0, 0, 0.4327], ["B", "4j", 0.5, 0, 0.1422]], "relaxed_in": "r²SCAN", "before_relaxation": {"source": "a calculated one from the Alexandria database", "space_group": "Immm", "cell": {"a": 2.914, "b": 2.946, "c": 12.69}, "sites": [["Mn", "2a", 0, 0, 0], ["Fe", "4j", 0.5, 0, 0.3142], ["B", "4i", 0, 0, 0.4325], ["B", "4j", 0.5, 0, 0.1442]]}}, "values": {"formation_energy_eV_per_atom": -0.274, "energy_above_hull_meV_per_atom": 31, "cohesive_energy_eV_per_atom": 5.61, "band_gap_eV": 0.0, "states_at_fermi_level_per_eV_per_atom": 0.26, "unenhanced_sommerfeld_coefficient_mJ_per_K2_per_mol_of_atoms": 0.6, "density_g_per_cm3": 6.28, "volume_Å3_per_atom": 7.92, "magnetic_order": "antiferromagnetic", "kind_of_order_is_decided_in_this_method": true, "net_moment_μB_per_formula_unit": 0.0, "dimensions_of_bonding": 3, "is_polar": false, "nearest_neighbours_Å": {"B–B": 1.73, "Fe–B": 2.1, "Mn–B": 2.25}, "neighbours": {"Mn": "12 B (8 at 2.25 and 4 at 2.34 Å), 4 Fe at 2.80 Å and 4 Mn (2 at 2.92 and 2 at 2.96 Å)", "Fe": "7 B (2 at 2.10, 4 at 2.15 and 1 at 2.21 Å), 8 Fe (4 at 2.66, 2 at 2.92 and 2 at 2.96 Å) and 2 Mn at 2.80 Å", "B1": "3 B (1 at 1.73 and 2 at 1.77 Å), 2 Fe at 2.10 Å and 4 Mn at 2.25 Å", "B2": "2 B at 1.77 Å (114° apart), 5 Fe (4 at 2.15 and 1 at 2.21 Å) and 2 Mn at 2.34 Å"}, "lowest_mixture_of_other_formulas": [{"formula": "FeB", "space_group": "Cmcm", "share_of_atoms": 0.381, "formation_energy_eV_per_atom": -0.265, "structure_is_from": "the Materials Project"}, {"formula": "MnFeB2", "space_group": "Amm2", "share_of_atoms": 0.381, "formation_energy_eV_per_atom": -0.387, "structure_is_from": "our own calculations"}, {"formula": "MnB4", "space_group": "Pnnm", "share_of_atoms": 0.238, "formation_energy_eV_per_atom": -0.236, "structure_is_from": "the Materials Project"}], "energy_above_that_mixture_meV_per_atom": 31}, "notes_on_the_results": {"notes": ["The formation energy is relative to antiferromagnetic δ-Mn (lower in r²SCAN than its usual form), ferromagnetic bcc Fe and α-rhombohedral B.", "In its magnetic order, a distortion strains the crystal by up to 0.3% and shifts atoms by up to 0.03 Å, which is averaged out in the structure that is given.", "Its electrons could fill whole bands, but these overlap the next by at least 0.79 eV."]}, "run_times": {"relaxation_and_ground_state": ["The learned potential PET-OMat, first guess at the structure, which DFT may not use (7 atoms): 7 s on 4 vCPUs (Intel Xeon).", "r²SCAN single point, 9 runs (7 atoms): from 8 s (160 k-points, spin-polarised) to 16 s (800 k-points, spin-polarised, light settings) on 4 vCPUs (AMD EPYC), summing to 96 s.", "r²SCAN single point, 15 runs (spin-polarised): from 6 s (14 atoms, 400 k-points, light settings) to 24 s (14 atoms, 972 k-points) on 16 vCPUs (AMD EPYC), summing to 2.6 min.", "r²SCAN relaxation, 6 runs (spin-polarised): from 11 s (7 atoms, 675 k-points, 7 steps) to 20 s (14 atoms, 405 k-points, 8 steps) on 16 vCPUs (AMD EPYC), summing to 88 s.", "r²SCAN relaxation (7 atoms, 675 k-points, 9 steps): 16 s on 4 vCPUs (AMD EPYC).", "r²SCAN single point with band energies (14 atoms, 972 k-points, bands at 575 k-points, spin-polarised): 33 s on 16 vCPUs (AMD EPYC).", "Together these used 82 vCPU-minutes."]}}